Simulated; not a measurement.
{"material": "amorphous Ti₀.₆Al₀.₄O₁.₈ on monolayer MoS₂", "family": "amorphous insulators on monolayer channels", "design": {"channel": "MoS2", "host": "Ti", "guest": "Al", "share": 0.4, "nitrogen": 0}, "what": "one cell of amorphous Ti₀.₆Al₀.₄O₁.₈", "formula": "Al16Ti24O72", "method": "Quenched from the melt with the learned potential PET-MAD, which also gave the vibrations, and relaxed with its cell in r²SCAN (our DFT code). The gap with vibrations is from one snapshot, so its difference from the gap at rest is noisy. A gap is at Γ. It passes over one filled level for every 20 anions, and up to as many empty ones that are spread over fewer than ten atoms. The optical permittivity is from r²SCAN in VASP.", "check_against_measurements": {"summary": "This method failed its check, against 20 barriers for holes by photoemission on MoS₂ and WS₂ of one or more layers. A change of insulator was 1.31 eV off (root mean square), where 0.5 was allowed and predicting no change gives 1.28. The values were 1.0 eV off, and the worst, one each of TiO₂ and ZnO, 2.5 eV. Three changes of channel on silica were 0.95 eV off, against 0.57. Six conduction edges by internal photoemission were from 0.4 eV too low to 1.4 eV too high. These figures are from before hydrogen was tethered to the anions in the melt. The channel's gap, which the barrier for electrons subtracts, is unchecked, as are the density, the permittivity and the bonds.", "properties": {}}, "caveats": ["By our own rule, a cell is partly crystallised if its cations' strongest Bragg peak is over half a perfect crystal's. Glassy ones have 0.15 to 0.4 of it, and some lie between.", "The hybrid's gaps of these glasses can miss those of real films by about 2 eV either way. Silica's is 9.9 eV against a measured 8.9 (Afanas'ev and Stesmans, 2000)."], "quench_ps": 14.4, "partly_crystallised": false, "density_g_cm3": 3.035, "optical_permittivity_zz": 3.498, "gap_ev": {"r2scan": 3.337, "hse06": 4.586, "dielectric_dependent_pbe0": 5.718, "dielectric_dependent_pbe0_with_vibrations": 5.742}, "cations": {"Al": {"anions_around": 4.188, "median_bond_angstrom": 1.776}, "Ti": {"anions_around": 5.0, "median_bond_angstrom": 1.902}}, "largest_force_left_ev_angstrom": 0.048, "structure_from_learned_potential": {"lattice_angstrom": [[11.451, 0.0, 0.0], [0.0, 11.451, 0.0], [0.0, 0.0, 11.451]], "sites_fractional": [["O", 0.4495, 0.4962, 0.771], ["O", 0.8367, 0.88, 0.349], ["O", 0.3026, 0.3962, 0.2133], ["Ti", 0.7895, 0.8534, 0.9276], ["Al", 0.7807, 0.1226, 0.8659], ["O", 0.9571, 0.7001, 0.4017], ["O", 0.7005, 0.0052, 0.9406], ["Ti", 0.4008, 0.7248, 0.0732], ["Al", 0.3167, 0.211, 0.5352], ["O", 0.5626, 0.2719, 0.7723], ["Al", 0.1645, 0.8033, 0.9373], ["O", 0.3893, 0.6414, 0.2336], ["O", 0.0951, 0.5526, 0.1706], ["Al", 0.2124, 0.5733, 0.5325], ["Al", 0.6361, 0.8078, 0.6772], ["Al", 0.782, 0.0227, 0.5999], ["Ti", 0.1816, 0.8318, 0.6528], ["O", 0.2996, 0.1114, 0.4031], ["Ti", 0.4915, 0.5519, 0.6003], ["O", 0.017, 0.063, 0.1665], ["O", 0.4545, 0.1268, 0.5688], ["O", 0.5608, 0.6403, 0.044], ["Ti", 0.977, 0.1818, 0.2523], ["Ti", 0.5315, 0.9487, 0.9073], ["O", 0.9064, 0.8862, 0.8182], ["O", 0.9286, 0.1176, 0.8776], ["O", 0.0619, 0.5392, 0.5834], ["Al", 0.4638, 0.1706, 0.7197], ["O", 0.6643, 0.5105, 0.8596], ["O", 0.7587, 0.6724, 0.2245], ["O", 0.7384, 0.0464, 0.1756], ["O", 0.4319, 0.8406, 0.9664], ["O", 0.7846, 0.6888, 0.9741], ["O", 0.1218, 0.2679, 0.2787], ["O", 0.2389, 0.7617, 0.0744], ["Ti", 0.2851, 0.237, 0.3005], ["Ti", 0.5211, 0.0009, 0.4908], ["O", 0.864, 0.8967, 0.0495], ["O", 0.3617, 0.5975, 0.9758], ["O", 0.2187, 0.5306, 0.3833], ["O", 0.9966, 0.4526, 0.3673], ["Al", 0.654, 0.1159, 0.0717], ["O", 0.2975, 0.9745, 0.2318], ["O", 0.009, 0.3087, 0.696], ["O", 0.7425, 0.4712, 0.0858], ["O", 0.1623, 0.1901, 0.5576], ["Ti", 0.8664, 0.2469, 0.6634], ["Ti", 0.4715, 0.3311, 0.1481], ["O", 0.6847, 0.0434, 0.4839], ["O", 0.7053, 0.217, 0.9646], ["Ti", 0.4744, 0.7496, 0.3488], ["O", 0.4654, 0.0481, 0.8112], ["O", 0.409, 0.8779, 0.4205], ["O", 0.891, 0.2821, 0.1673], ["O", 0.5732, 0.6742, 0.645], ["Al", 0.7054, 0.6189, 0.0918], ["Al", 0.7258, 0.4365, 0.4773], ["O", 0.1774, 0.8012, 0.3641], ["Al", 0.8979, 0.8023, 0.6869], ["O", 0.3446, 0.2659, 0.6871], ["O", 0.3967, 0.1909, 0.191], ["Ti", 0.1226, 0.4471, 0.2787], ["O", 0.7326, 0.3927, 0.3323], ["O", 0.1931, 0.4432, 0.7936], ["O", 0.6248, 0.7616, 0.3959], ["O", 0.5914, 0.448, 0.5492], ["O", 0.7927, 0.3216, 0.7902], ["O", 0.3238, 0.49, 0.5944], ["O", 0.3421, 0.3212, 0.4231], ["O", 0.5005, 0.3866, 0.9933], ["Ti", 0.7793, 0.7207, 0.3663], ["Ti", 0.7514, 0.0219, 0.326], ["Ti", 0.4506, 0.994, 0.2021], ["Ti", 0.0876, 0.0597, 0.5704], ["O", 0.1023, 0.0049, 0.7222], ["O", 0.6158, 0.2503, 0.158], ["Al", 0.0175, 0.0032, 0.8461], ["Ti", 0.0527, 0.4523, 0.7335], ["O", 0.2221, 0.8039, 0.8004], ["Al", 0.3253, 0.4133, 0.7264], ["O", 0.7999, 0.5752, 0.4736], ["Al", 0.0054, 0.9329, 0.0925], ["O", 0.2326, 0.9562, 0.5561], ["O", 0.7462, 0.114, 0.716], ["O", 0.9211, 0.0931, 0.586], ["Al", 0.0991, 0.6905, 0.1121], ["Ti", 0.3815, 0.5067, 0.3171], ["O", 0.7749, 0.8688, 0.6211], ["Ti", 0.7491, 0.3516, 0.1876], ["O", 0.2443, 0.7123, 0.5774], ["O", 0.5146, 0.4381, 0.2531], ["O", 0.0748, 0.9907, 0.4049], ["O", 0.0951, 0.9429, 0.9662], ["O", 0.5459, 0.9124, 0.6115], ["O", 0.8639, 0.1289, 0.3527], ["O", 0.0252, 0.8103, 0.6106], ["Ti", 0.0262, 0.8387, 0.353], ["O", 0.6361, 0.8364, 0.8301], ["O", 0.0337, 0.8146, 0.1904], ["O", 0.446, 0.6069, 0.44], ["Ti", 0.8109, 0.5814, 0.852], ["Ti", 0.493, 0.5339, 0.9277], ["Al", 0.955, 0.559, 0.4667], ["O", 0.5544, 0.0257, 0.319], ["O", 0.4829, 0.8297, 0.1973], ["O", 0.0486, 0.7116, 0.9722], ["Ti", 0.2482, 0.9459, 0.3872], ["O", 0.8159, 0.3375, 0.5523], ["O", 0.82, 0.6786, 0.7327], ["O", 0.5184, 0.0385, 0.0573], ["O", 0.947, 0.506, 0.839], ["Ti", 0.6582, 0.3414, 0.8659]]}, "structure_after_r2scan": {"lattice_angstrom": [[11.277, -0.088, 0.012], [-0.088, 11.372, 0.096], [0.012, 0.096, 11.661]], "sites_fractional": [["O", 0.4492, 0.4951, 0.7732], ["O", 0.8369, 0.8804, 0.3464], ["O", 0.3023, 0.3961, 0.2173], ["Ti", 0.789, 0.8603, 0.9268], ["Al", 0.7818, 0.1351, 0.8602], ["O", 0.957, 0.7026, 0.4018], ["O", 0.699, 0.011, 0.9395], ["Ti", 0.4016, 0.7227, 0.0766], ["Al", 0.3228, 0.2133, 0.5336], ["O", 0.5574, 0.2696, 0.7804], ["Al", 0.1649, 0.8009, 0.9354], ["O", 0.3892, 0.64, 0.2355], ["O", 0.0922, 0.5528, 0.1758], ["Al", 0.2123, 0.5727, 0.5326], ["Al", 0.629, 0.8115, 0.6786], ["Al", 0.7792, 0.019, 0.5978], ["Ti", 0.1857, 0.8293, 0.6535], ["O", 0.3115, 0.1114, 0.4048], ["Ti", 0.4898, 0.5523, 0.5987], ["O", 0.0231, 0.064, 0.1665], ["O", 0.4609, 0.1319, 0.5702], ["O", 0.559, 0.6384, 0.0457], ["Ti", 0.9776, 0.1809, 0.2511], ["Ti", 0.5307, 0.9513, 0.9075], ["O", 0.9074, 0.887, 0.8166], ["O", 0.931, 0.1183, 0.8747], ["O", 0.0599, 0.5404, 0.5841], ["Al", 0.4625, 0.1681, 0.7192], ["O", 0.6724, 0.509, 0.8622], ["O", 0.7545, 0.6744, 0.2264], ["O", 0.7394, 0.0455, 0.1747], ["O", 0.4344, 0.8382, 0.9695], ["O", 0.7823, 0.6962, 0.9769], ["O", 0.121, 0.2678, 0.2867], ["O", 0.2381, 0.7604, 0.0725], ["Ti", 0.2872, 0.2374, 0.3023], ["Ti", 0.5173, 0.004, 0.4881], ["O", 0.867, 0.9051, 0.0441], ["O", 0.3577, 0.5944, 0.9779], ["O", 0.2181, 0.5292, 0.3867], ["O", 0.9916, 0.4531, 0.3727], ["Al", 0.6562, 0.1164, 0.0709], ["O", 0.2931, 0.9785, 0.2332], ["O", 0.0091, 0.3086, 0.6903], ["O", 0.7476, 0.4761, 0.0901], ["O", 0.1651, 0.1899, 0.5506], ["Ti", 0.8661, 0.2416, 0.6578], ["Ti", 0.4749, 0.3333, 0.1481], ["O", 0.6841, 0.0413, 0.4815], ["O", 0.7075, 0.2215, 0.9679], ["Ti", 0.4713, 0.7507, 0.3471], ["O", 0.4586, 0.0442, 0.8095], ["O", 0.407, 0.8775, 0.4181], ["O", 0.8961, 0.2856, 0.167], ["O", 0.5734, 0.6742, 0.646], ["Al", 0.7057, 0.6225, 0.0941], ["Al", 0.7219, 0.4339, 0.4751], ["O", 0.1769, 0.8006, 0.3604], ["Al", 0.8979, 0.8017, 0.6899], ["O", 0.343, 0.2636, 0.6853], ["O", 0.3967, 0.1919, 0.1926], ["Ti", 0.1186, 0.4477, 0.2849], ["O", 0.732, 0.3904, 0.3335], ["O", 0.1909, 0.4405, 0.793], ["O", 0.6232, 0.766, 0.3952], ["O", 0.587, 0.4459, 0.548], ["O", 0.7921, 0.3022, 0.7902], ["O", 0.3223, 0.4871, 0.5959], ["O", 0.3487, 0.3241, 0.421], ["O", 0.5014, 0.3871, 0.9947], ["Ti", 0.7767, 0.7203, 0.3659], ["Ti", 0.7479, 0.0205, 0.3236], ["Ti", 0.4486, 0.998, 0.2015], ["Ti", 0.0894, 0.0578, 0.57], ["O", 0.1057, 0.0091, 0.7206], ["O", 0.6187, 0.2509, 0.1587], ["Al", 0.0203, 0.0048, 0.8434], ["Ti", 0.0491, 0.4521, 0.7341], ["O", 0.2237, 0.8027, 0.8006], ["Al", 0.3243, 0.4101, 0.7271], ["O", 0.7961, 0.5749, 0.4723], ["Al", 0.0103, 0.9375, 0.0887], ["O", 0.2336, 0.956, 0.5543], ["O", 0.7444, 0.1058, 0.7139], ["O", 0.9202, 0.0912, 0.5823], ["Al", 0.0958, 0.6888, 0.1101], ["Ti", 0.3842, 0.5027, 0.3197], ["O", 0.7728, 0.8645, 0.6224], ["Ti", 0.7526, 0.3543, 0.1904], ["O", 0.2492, 0.7111, 0.5786], ["O", 0.5188, 0.441, 0.25], ["O", 0.0755, 0.99, 0.4029], ["O", 0.0989, 0.9428, 0.9623], ["O", 0.5394, 0.9132, 0.6076], ["O", 0.8629, 0.1294, 0.3509], ["O", 0.0277, 0.8103, 0.6151], ["Ti", 0.0245, 0.8405, 0.3442], ["O", 0.6338, 0.8414, 0.8276], ["O", 0.0325, 0.8148, 0.1845], ["O", 0.4454, 0.6062, 0.4396], ["Ti", 0.82, 0.5837, 0.863], ["Ti", 0.4894, 0.5352, 0.9277], ["Al", 0.9536, 0.5612, 0.4688], ["O", 0.5551, 0.027, 0.3175], ["O", 0.4795, 0.8325, 0.1971], ["O", 0.047, 0.7056, 0.9705], ["Ti", 0.2465, 0.9464, 0.3872], ["O", 0.809, 0.3341, 0.5525], ["O", 0.8308, 0.6714, 0.738], ["O", 0.5162, 0.0411, 0.0571], ["O", 0.9452, 0.4906, 0.8466], ["Ti", 0.6588, 0.3412, 0.8667]]}, "run_times": ["r²SCAN and HSE06 on the channel in our DFT code, 2 runs (3 to 12 atoms): 8 to 30 s each on 16 vCPUs (AMD EPYC, Intel Xeon).", "melt, quench and vibrations of the glass with PET-MAD, 6 runs (112 atoms): 2,667 to 2,996 s each on 4 vCPUs (AMD EPYC).", "r²SCAN relaxation of the glass in our DFT code, 6 runs (112 atoms): 187 to 575 s each on 16 vCPUs (AMD EPYC, Intel Xeon).", "levels of the glass in our DFT code, once with HSE06 and twice with dielectric-dependent PBE0, 6 runs (112 atoms): 313 to 1,207 s each on 16 vCPUs (AMD EPYC, Intel Xeon).", "melt and quench of the film with PET-MAD, 16 runs (138 atoms): 1,746 to 2,521 s each on 4 vCPUs (AMD EPYC).", "relaxation of the sheet on the film with PET-MAD and D3, 16 runs (174 atoms): 382 to 803 s each on 4 vCPUs (AMD EPYC).", "r²SCAN+rVV10 relaxation of the stack in our DFT code, 16 runs (174 atoms): 87 to 188 s each on 16 vCPUs (AMD EPYC, Intel Xeon)."]}